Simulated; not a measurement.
{"formula": "K2SrCdSb2", "space_group": "Pmc2_1", "property": "orbital make-up of the electronic states", "method": {"name": "r²SCAN+rVV10, with Löwdin's projections of the states", "program": "our DFT code", "known_error": "In our tests on 61 crystals, our DFT code and VASP agreed within 0.05 eV on a centre and 1 point on a share nine times in ten, but another choice of orbitals often changes a share by 10 to 60% of itself, and typically moves a centre by 0.1 eV, or by 0.3 for an early metal's d and 0.7 for a metal's p."}, "notes": ["Our DFT code projects the states on free atoms' orbitals, made orthogonal by Löwdin's method, and our own script averages over energy, so counts and shares are approximate.", "A shell's centre is the mean energy of the middle 80% of its filled states, over all its element's atoms, and its marks are the means around their 10% and 90% points. Its count includes its share of the bonds, so a formally empty shell has one too.", "In our tests against measurement (in arXiv:1505.05245 and arXiv:2007.11150), r²SCAN put the d states of Zn and Cd 1.6 to 3.2 eV too high.", "Energies are from the valence-band top, and states are counted down to −17 eV. A shell may have gaps between its marks, so its centre is a mean and needn't be a level. Weight in a distant band can pull a mark far out, and the centre too.", "The shares of the highest filled and the lowest empty state are means over any states that are degenerate with them. Those within 0.3 eV can differ, since a flatter band nearby can outweigh that state.", "The empty d shell of Sr is projected on for the shares, and not for the counts.", "The d shell of Sr is wide enough to take in part of the neighbours' states, so its weight in the filled states can be too high.", "These states are calculated without spin–orbit coupling, which would split Sb 5p.", "The remaining notes are on the crystal's structure and ground state.", "Without spin–orbit coupling, a narrow gap in r²SCAN+rVV10 of a compound of Sb, Te, Hg or Tl can be too wide as well as too narrow.", "With spin–orbit coupling a gap in r²SCAN+rVV10 is usually too narrow, so it needn't be nearer the real one than the gap without."], "caution": "Some of these results are doubtful; see the notes after them.", "structure": {"cell": {"a": 4.942, "b": 9.827, "c": 8.185}, "sites": [["K", "2a", 0, 0.1616, 0], ["K", "2b", 0.5, 0.0761, 0.3141], ["Sr", "2a", 0, 0.4544, 0.343], ["Cd", "2b", 0.5, 0.3241, 0.6884], ["Sb", "2a", 0, 0.1844, 0.5904], ["Sb", "2b", 0.5, 0.3898, 0.0576]], "relaxed_in": "r²SCAN+rVV10", "starting_structure": "a calculated one from the Materials Project"}, "values": {"filled_shells": {"K 3p": {"electrons_per_atom": 6.0, "centre_eV": -14.99, "lower_mark_eV": -15.3, "upper_mark_eV": -14.7}, "Cd 4d": {"electrons_per_atom": 10.0, "centre_eV": -8.75, "lower_mark_eV": -9.2, "upper_mark_eV": -8.2}, "Sb 5s": {"electrons_per_atom": 1.8, "centre_eV": -8.42, "lower_mark_eV": -9.2, "upper_mark_eV": -6.7}, "Sb 5p": {"electrons_per_atom": 4.8, "centre_eV": -1.38, "lower_mark_eV": -3.1, "upper_mark_eV": -0.6}}, "shares_within_0.3_eV_of_the_valence_band_top_percent": {"Sb 5p": 88, "Sr 4d": 6, "Cd 4d": 1, "the rest": 5}, "shares_within_0.3_eV_of_the_conduction_band_bottom_percent": {"Sb 5p": 19, "Sr 4d": 16, "Sb 5s": 15, "the rest": 49}, "shares_of_the_highest_filled_state_percent": {"Sb 5p": 91, "Sr 4d": 5, "Cd 4d": 1, "the rest": 3}, "shares_of_the_lowest_empty_state_percent": {"Sb 5s": 21, "Sr 4d": 13, "Sb 5p": 11, "the rest": 54}}, "ground_state": {"method": "r²SCAN+rVV10", "program": "our DFT code", "energy_above_hull_meV_per_atom": 0, "magnetic_order": "none"}, "notes_on_the_results": {"notes": ["The highest energy at which K 3p holds most of the states is −14.67 eV, and the next band begins 5.35 eV above that.", "The rest of the states lies in shells that aren't named, such as most elements' outer s, or in no orbital, as between the atoms. At the conduction-band bottom it is so large that the named shells are a poor description. Most metals' empty p shells aren't projected on, so their neighbours' counts and shares take in part of that weight."]}, "run_times": {"this_property": ["Our DFT code, r²SCAN+rVV10 single point with density of states, 2 runs (12 atoms, 72 k-points, 462-point k-mesh for the density of states): 49 to 51 s each on 16 vCPUs (AMD EPYC).", "Of these, the runs added for the analysis of the shells (methods run: r²SCAN+rVV10) used 13 vCPU-minutes.", "Of these, the runs added for the analysis of the band edges (methods run: r²SCAN+rVV10) used 14 vCPU-minutes.", "A calculation may also rest on runs that weren't added for it."]}}